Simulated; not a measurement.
{"formula": "Pt5In", "space_group": "C2/m", "property": "orbital make-up of the electronic states", "method": {"name": "r²SCAN, with Löwdin's projections of the states", "program": "our DFT code", "known_error": "In our tests on 61 crystals, our DFT code and VASP agreed within 0.05 eV on a centre and 1 point on a share nine times in ten, but another choice of orbitals often changes a share by 10 to 60% of itself, and typically moves a centre by 0.1 eV, or by 0.3 for an early metal's d and 0.7 for a metal's p."}, "notes": ["Our DFT code projects the states on free atoms' orbitals, made orthogonal by Löwdin's method, and our own script averages over energy, so counts and shares are approximate.", "A shell's centre is the mean energy of the middle 80% of its filled states, over all its element's atoms, and its marks are the means around their 10% and 90% points. Its count includes its share of the bonds, so a formally empty shell has one too.", "Energies are from the Fermi level, and states are counted down to −12 eV, or −17 for In 5s and In 5p. A shell may have gaps between its marks, so its centre is a mean and needn't be a level. Weight in a distant band can pull a mark far out, and the centre too.", "Densities of states are of both spins, and are converged to about 5%, except beside narrow peaks and in dips. Those at the Fermi level are averaged over about 0.1 eV, so beside a steep edge they take in its tail.", "The rest of the states lies in shells that aren't named, such as most elements' outer s, or in no orbital, as between the atoms. Most metals' empty p shells aren't projected on, so their neighbours' counts and shares take in part of that weight.", "These states are calculated without spin–orbit coupling, which would split In 5p and Pt 5d."], "caution": "The crystal's structure or ground state is in some doubt; see the notes after the results.", "values": {"filled_shells": {"Pt 5d": {"electrons_per_atom": 9.0, "centre_eV": -3.17, "lower_mark_eV": -5.7, "upper_mark_eV": -0.7}, "In 5s": {"electrons_per_atom": 1.1, "centre_eV": -7.2, "lower_mark_eV": -9.2, "upper_mark_eV": -2.4}, "In 5p": {"electrons_per_atom": 2.2, "centre_eV": -4.68, "lower_mark_eV": -7.4, "upper_mark_eV": -1.5}}, "states_at_the_fermi_level_per_eV_per_atom": 0.96, "mean_states_per_eV_per_atom_in_ranges_from_the_fermi_level": {"−1.5 to 0 eV": 1.17, "−0.3 to 0 eV": 1.09, "0 to 0.3 eV": 0.61, "0 to 1.5 eV": 0.42}, "shares_at_the_fermi_level_percent": {"Pt 5d": 93, "In 5p": 2, "In 5s": 1, "the rest": 4}, "states_at_the_fermi_level_per_eV_per_atom_of_its_element": {"Pt 5d": 1.06, "In 5s": 0.051, "In 5p": 0.13}}, "structure": {"cell": {"a": 4.882, "b": 8.539, "c": 4.854, "beta": 109.28}, "sites": [["Pt", "2a", 0, 0, 0], ["Pt", "4g", 0, 0.3302, 0], ["Pt", "4h", 0, 0.1649, 0.5], ["In", "2d", 0, 0.5, 0.5]], "relaxed_in": "r²SCAN", "starting_structure": "a calculated one from the Alexandria database"}, "ground_state": {"method": "r²SCAN", "program": "our DFT code", "energy_above_hull_meV_per_atom": 25, "magnetic_order": "none"}, "notes_on_the_results": {"notes": ["Within 1.5 eV of the Fermi level the density of states, per eV and atom and averaged over about 0.1 eV, is highest (1.33) at −1.35 eV. Within 1.5 eV of the Fermi level it is lowest (0.29) at the upper end of that range.", "The remaining notes are on the crystal's structure and ground state.", "Another structure of this formula, one from Alexandria in space group Cmmm, lies 21 meV per atom below the crystal."]}, "run_times": {"this_property": ["Our DFT code, r²SCAN single point with density of states (6 atoms, 648 k-points, 3,584-point k-mesh for the density of states): 42 s on 16 vCPUs (Intel Xeon)."]}}